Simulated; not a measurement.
{"formula": "C16H36I8N4O4Pb3", "space_group": "P-1", "property": "effective masses", "method": {"name": "r²SCAN+rVV10 without spin–orbit coupling or phonons, as the bare bands' conductivity masses, averaged over each edge's carriers at 300 K", "program": "The DFT code and BoltzTraP2 26.3.1"}, "notes": ["A carrier's mass is the harmonic mean over directions.", "The distance to the next band is the least at one k-point, among the states within 0.1 eV of the edge.", "A density-of-states mass gives the effective density of states at 300 K, and can lie under the conductivity mass where a band isn't parabolic.", "Spin–orbit coupling on its heavy atoms can change the masses markedly.", "Coordinates of k are in the reciprocal axes of the conventional cell.", "The remaining notes are on the crystal's structure and ground state.", "The gap in r²SCAN+rVV10 is typically 20 to 30% too narrow, by our tests.", "With spin–orbit coupling a gap in r²SCAN+rVV10 is usually too narrow, so it needn't be nearer the real one than the gap without."], "caution": "Some of these results are doubtful; see the notes after them.", "structure": {"cell": {"a": 9.1, "b": 10.083, "c": 12.058, "alpha": 66.56, "beta": 76.84, "gamma": 88.65}, "sites": [["N", "2i", 0.3449, 0.8477, 0.583], ["N", "2i", 0.4572, 0.2928, 0.0483], ["H", "2i", -0.0164, 0.6933, 0.706], ["H", "2i", 0.1471, 0.8804, 0.5166], ["H", "2i", 0.1397, 0.9244, 0.6478], ["H", "2i", 0.1311, 0.6645, 0.7859], ["H", "2i", 0.2288, 0.3308, 0.0911], ["H", "2i", 0.3523, 0.4193, 0.1402], ["H", "2i", 0.3493, 0.4827, 0.9797], ["H", "2i", 0.3553, 0.5048, 0.5945], ["H", "2i", 0.3477, 0.5575, 0.7203], ["H", "2i", 0.3514, 0.0731, 0.519], ["H", "2i", 0.3703, 0.7618, 0.4472], ["H", "2i", 0.3788, 0.8399, 0.895], ["H", "2i", 0.378, 0.8184, 0.669], ["H", "2i", 0.4148, 0.0078, 0.4008], ["H", "2i", 0.4458, 0.8206, 0.0594], ["H", "2i", 0.363, 0.218, 0.9398], ["H", "2i", 0.4898, 0.6417, 0.1453], ["H", "2i", 0.4803, 0.2701, 0.4738], ["Pb", "1a", 0, 0, 0], ["Pb", "2i", 0.0147, 0.3402, 0.6818], ["C", "2i", 0.106, 0.6959, 0.6944], ["C", "2i", 0.176, 0.8465, 0.6067], ["C", "2i", 0.3198, 0.5875, 0.6299], ["C", "2i", 0.3403, 0.3873, 0.0664], ["C", "2i", 0.3977, 0.7324, 0.5373], ["C", "2i", 0.4189, 0.9935, 0.4946], ["C", "2i", 0.4587, 0.7672, 0.8709], ["C", "2i", 0.5278, 0.7398, 0.0602], ["O", "2i", 0.1598, 0.5921, 0.6444], ["O", "2i", 0.4665, 0.7444, 0.7753], ["I", "2i", 0.0509, 0.6687, 0.0479], ["I", "2i", 0.1877, 0.957, 0.2166], ["I", "2i", 0.231, 0.4385, 0.3976], ["I", "2i", 0.2812, 0.1228, 0.7577]], "relaxed_in": "r²SCAN+rVV10", "starting_structure": "a measured one from the Crystallography Open Database"}, "values": {"electron_mass_mₑ": 5.9, "electron_masses_by_direction_mₑ": {"at 17° from [101]": 3.4, "at 6° from [1−1−1]": 6.4, "at 12° from [11−1]": 17}, "electron_mass_within_layers_mₑ": 5.7, "electron_density_of_states_mass_mₑ": 4.9, "effective_density_of_conduction_states_at_300_K_per_cm3": 2.8e+20, "conduction_bottom_at": "zone-boundary point k = (0, 0.5, 0)", "distance_to_the_next_conduction_band_eV": 0.06, "hole_mass_mₑ": 2.6, "hole_masses_by_direction_mₑ": {"at 4° from b": 1.3, "at 20° from [101]": 4.1, "at 21° from [11−1]": 9.1}, "hole_mass_within_layers_mₑ": 2.7, "hole_density_of_states_mass_mₑ": 3.6, "effective_density_of_valence_states_at_300_K_per_cm3": 1.7e+20, "valence_top_at": "zone-boundary point k = (0.5, 0.5, 0.5)", "distance_to_the_next_valence_band_eV": 0.04}, "ground_state": {"method": "r²SCAN+rVV10", "program": "dft", "energy_above_hull_meV_per_atom": 136, "magnetic_order": "none"}, "notes_on_the_results": {"notes": ["The remaining notes are on the crystal's structure and ground state.", "The ground state's band edges weren't searched for again with spin–orbit coupling, so its gap with that may be too wide."], "on_the_method": {"known_error": "We have no test on bands as narrow as its electrons', whose masses depend strongly on the functional, and whose real carriers often hop as small polarons."}}, "run_times": {"this_property": ["r²SCAN+rVV10 single point with band energies, 6 runs (71 atoms, 12 k-points): from 12 s (bands at 1 k-point) to 2.5 min (bands at 320 k-points) on 16 vCPUs (AMD EPYC), summing to 7.9 min.", "BoltzTraP2, band interpolation and Boltzmann transport (71 atoms, 9 bands, 508 irreducible k-points): 5 s on 4 vCPUs (AMD EPYC).", "Together these used 2.1 vCPU-hours."]}}